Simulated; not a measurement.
{"material": "amorphous Ga₅₂Ge₂₈Si₂₀ oxide", "nominal_atomic_percent": {"Ga": 18.98, "Ge": 10.22, "O": 63.5, "Si": 7.3}, "how_its_cells_were_made": "The learned potential PET-MAD-S 1.6 cooled 6 melts of about 100 atoms (starting temperature 3700 to 4300 K) at 81 to 94 K/ps, with its pressure corrected to DFT's, to 45% of their starting temperature, and then to 300 K in a few ps. VASP, in r²SCAN+rVV10 without spin, then relaxed each glass's atoms and volume at 0 K. Springs kept the hot anions from pairing. So fast a quench leaves more disorder than a real glass has, and the composition may really crystallise or unmix.", "cell": "Number 4 of 6. One cell's values scatter about the glass's.", "atoms_in_the_cell": {"Ga": 20, "Ge": 11, "O": 66, "Si": 7}, "structure": {"method": "A learned potential's quench, last relaxed in r²SCAN+rVV10 by our DFT code.", "cubic_cell_side_angstrom": 11.056, "positions_angstrom": {"Ga": [[8.37, 4.56, 4.08], [4.54, 2.41, 4.27], [9.81, 7.58, 5.02], [6.24, 6.85, 8.78], [6.75, 6.39, 5.49], [1.74, 1.76, 2.62], [2.92, 9.85, 6.4], [9.77, 8.23, 7.99], [7.65, 2.55, 1.82], [5.69, 4.28, 7.82], [1.93, 0.39, 8.65], [10.01, 0.4, 2.52], [3.36, 7.83, 4.0], [2.41, 7.71, 0.97], [3.22, 5.64, 9.37], [3.5, 8.26, 8.88], [4.23, 9.87, 1.98], [6.89, 10.85, 1.12], [9.61, 1.92, 5.51], [2.16, 2.79, 0.02]], "Ge": [[7.97, 8.67, 10.17], [0.88, 3.68, 8.8], [1.56, 6.8, 6.43], [8.74, 10.29, 5.3], [7.07, 8.66, 3.57], [5.88, 0.26, 6.16], [3.14, 2.88, 7.03], [8.21, 0.21, 8.27], [5.88, 7.03, 1.24], [4.72, 1.95, 1.43], [10.77, 3.72, 1.94]], "O": [[2.5, 9.6, 0.92], [5.98, 2.44, 2.61], [5.58, 1.9, 5.65], [7.08, 10.73, 5.01], [10.34, 3.55, 0.24], [5.31, 5.46, 1.8], [8.77, 3.89, 2.37], [1.52, 0.05, 6.59], [1.97, 4.47, 10.02], [2.79, 9.76, 8.24], [6.24, 9.83, 2.55], [2.8, 2.13, 5.44], [6.64, 5.75, 7.2], [1.6, 5.75, 5.01], [6.54, 8.15, 5.14], [4.05, 4.05, 3.72], [4.64, 6.59, 4.23], [9.33, 8.92, 6.28], [6.99, 10.04, 10.59], [5.01, 5.36, 9.22], [2.29, 6.82, 2.72], [10.77, 2.12, 2.69], [0.26, 2.22, 5.91], [3.11, 7.2, 10.35], [2.46, 8.19, 5.68], [6.55, 0.01, 7.77], [11.03, 10.46, 1.45], [0.09, 7.59, 3.85], [2.56, 6.66, 7.88], [3.3, 1.58, 8.17], [9.01, 9.85, 8.9], [10.91, 7.13, 6.69], [3.98, 2.87, 0.19], [1.37, 0.59, 3.97], [6.64, 7.26, 10.72], [8.47, 3.19, 5.21], [8.78, 9.07, 3.86], [1.02, 10.6, 9.98], [4.49, 10.39, 5.84], [10.92, 7.79, 9.31], [1.54, 3.46, 1.69], [8.62, 6.18, 4.96], [5.17, 8.19, 8.31], [5.02, 0.24, 0.98], [7.15, 7.32, 2.42], [8.49, 1.57, 9.31], [1.93, 1.05, 0.88], [1.73, 3.95, 7.33], [9.05, 0.52, 6.71], [4.44, 8.04, 1.42], [8.05, 7.58, 8.73], [4.31, 4.08, 6.71], [8.3, 0.78, 1.85], [6.8, 2.21, 0.18], [6.3, 2.8, 8.59], [1.1, 2.11, 9.54], [0.64, 7.37, 0.77], [11.0, 5.13, 2.98], [9.73, 0.38, 4.36], [10.36, 4.38, 8.81], [6.51, 4.97, 4.22], [8.06, 4.11, 10.02], [9.27, 8.46, 0.26], [9.68, 6.01, 10.84], [3.47, 9.54, 3.55], [3.63, 1.57, 2.83]], "Si": [[0.96, 6.28, 3.56], [5.06, 5.24, 3.43], [1.27, 10.64, 0.51], [9.6, 4.55, 10.25], [10.47, 7.45, 10.83], [7.36, 2.66, 9.77], [1.41, 1.21, 5.43]]}}, "density": {"method": "The volume that VASP's r²SCAN+rVV10 gave after the learned potential's quench.", "known_error": "It was 4% from the measured density (root mean square) in 45 oxide glasses and dense films.", "g_per_cm3": 4.23}, "thermal_conductivity": {"method": "Calculated by the harmonic theory of Allen and Feldman, in r²SCAN+rVV10 without spin, by our plane-wave PAW DFT code. That relaxed the cell's atoms again at its volume, to 0.003 eV/Å, and found its force constants by perturbation theory, at 500 eV and Γ. They were interpolated to 4×4×4 wavevectors, with the long-ranged forces of the Born charges. A mode's diffusivity sums its couplings to the others by the heat flux, and we gave that sum's delta function a Gaussian's standard deviation of 1.2 meV, which is four spacings of the lower half of the modes. The modes have Bose–Einstein statistics, and the structure is frozen at every temperature. Anharmonicity, the long free paths of sound waves, any electrons' heat and a film's interfaces are left out.", "known_error": "It usually reads low, and it failed its check on films. For about 55 bulk oxide glasses at room temperature, it gave a median 0.8 of the measured value, and 0.65 to 1.1 for eight in ten. About a quarter of those were measured as diffusivities, which we multiplied by our own heat capacities. For 19 oxide and nitride films the median was 0.8 too, but that range was 0.5 to 1.6, and it predicted the changes between one laboratory's films no better than assuming none. In–Zn and In–Ga–Zn oxides read 0.45 to 0.75, and no oxide of Hf or Zr could be checked. Other temperatures are nearly unchecked, and the cold values can be much lower still, as Si₃N₄'s was at 100 K.", "at_300_k_w_per_m_k": 0.644, "along_x_y_and_z_at_300_k_w_per_m_k": [0.622, 0.64, 0.67], "by_temperature_w_per_m_k": {"100 K": 0.374, "150 K": 0.487, "200 K": 0.559, "250 K": 0.609, "300 K": 0.644, "400 K": 0.69, "500 K": 0.716, "600 K": 0.733}}, "dielectric_response": {"method": "Perturbation theory in r²SCAN+rVV10 by our DFT code, on a shifted 2×2×2 mesh, with the ions' part from the harmonic modes at Γ. One soft mode can dominate that part in a cell.", "known_error": "These weren't themselves checked against measurements. In 356 oxide cells both constants were a median 2% above those of a method in VASP, whose static constant erred by about 25% against measured oxides. That one was 1.6 to 1.8 times too high for five of nine films with much La or Zr, and only 0.4 to 0.6 of the four highest measured constants, those of Nb₂O₅, SrTa₂O₆, LaLuO₃ and a bismuth borate.", "electronic_dielectric_constant": 3.02, "static_dielectric_constant": 8.79, "mean_born_charges_e": {"Ga": 2.9, "Ge": 3.33, "O": -1.78, "Si": 3.29}}, "run_times": ["r²SCAN+rVV10 relaxation, perturbation theory with a field and Allen–Feldman sums in our DFT code (104 atoms): 702 s on 16 vCPUs (AMD EPYC)."]}